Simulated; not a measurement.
{"formula": "NaAg2Cd4", "space_group": "I4/mmm", "property": "relaxed structure and formation energy", "method": {"name": "r²SCAN", "program": "dft", "known_error": "On alloys and other crystals with few anions or none in our tests, it missed measured formation enthalpies by 0.05 eV per atom and volumes by 1.5% on average. Its competing phases and elements may have used any of our builds. Put on one zero, their energies agreed within 0.13 meV per atom in nine of ten, but about one magnetic run in fifty ended in another state."}, "notes": ["A learned potential took the relaxation's first steps, and DFT finished it. No distortion of lower symmetry was looked for, except any that an order of spins or orbitals brings, so the crystal may be unstable against one.", "The hull is built from a list of measured and predicted phases of these elements, in the same method. Most of those were relaxed by a learned potential and then loosely by DFT, which in a few left the potential's cell as it was.", "In our tests the cohesive energies of 22 transition metals missed by 0.4 eV per atom on average, and a compound carries its elements' errors in proportion.", "The states at the Fermi level are averaged over about 0.1 eV.", "The formation energy is relative to bcc Na, fcc Ag and hcp Cd.", "Our list of phases has no other structure of this formula, so none was compared."], "structure": {"cell": {"a": 7.261, "c": 5.631}, "sites": [["Na", "2a", 0, 0, 0], ["Ag", "4d", 0, 0.5, 0.25], ["Cd", "8h", 0.3007, 0.3007, 0]], "relaxed_in": "r²SCAN", "before_relaxation": {"source": "a calculated one from the Alexandria database", "space_group": "I4/mmm", "cell": {"a": 7.316, "c": 5.748}, "sites": [["Na", "2a", 0, 0, 0], ["Ag", "4d", 0, 0.5, 0.25], ["Cd", "8h", 0.2997, 0.2997, 0]]}}, "values": {"formation_energy_eV_per_atom": -0.076, "energy_above_hull_meV_per_atom": 24, "cohesive_energy_eV_per_atom": 1.66, "band_gap_eV": 0.0, "states_at_fermi_level_per_eV_per_atom": 0.35, "unenhanced_sommerfeld_coefficient_mJ_per_K2_per_mol_of_atoms": 0.82, "density_g_per_cm3": 7.7, "volume_Å3_per_atom": 21.2, "magnetic_order": "none", "dimensions_of_bonding": 3, "is_polar": false, "nearest_neighbours_Å": {"Ag–Ag": 2.82, "Cd–Cd": 2.89, "Na–Cd": 3.09}, "neighbours": {"Na": "12 Cd (4 at 3.09 and 8 at 3.48 Å)", "Ag": "2 Ag at 2.82 Å and 8 Cd at 2.97 Å", "Cd": "4 Cd (2 at 2.89 and 2 at 3.00 Å), 4 Ag at 2.97 Å and 3 Na (1 at 3.09 and 2 at 3.48 Å)"}, "shortest_distances_of_other_pairs_Å": {"Na–Ag": 3.89}, "lowest_mixture_of_other_formulas": [{"formula": "AgCd", "space_group": "P31m", "share_of_atoms": 0.571, "formation_energy_eV_per_atom": -0.068, "structure_is_by_analogy": true}, {"formula": "NaCd2", "space_group": "P6_3/mmc", "share_of_atoms": 0.429, "formation_energy_eV_per_atom": -0.142, "structure_is_by_analogy": true}], "energy_above_that_mixture_meV_per_atom": 24}, "notes_on_the_results": {"notes": ["The AgCd in the mixture lies 3 meV per atom below a measured form, which is in space group Pm-3m (COD 9008796).", "The relaxed crystal is itself among the listed phases, one from Alexandria.", "No lower state came from starting with parallel spins."]}, "run_times": {"relaxation_and_ground_state": ["The learned potential PET-MAD, first guess at the structure, which DFT may not use (7 atoms): 16 s on 4 vCPUs (AMD EPYC).", "r²SCAN single point, 5 runs (7 atoms): from 7 s (256 k-points, light settings) to 16 s (9×9×9 k-mesh) on 4 vCPUs (Intel Xeon), summing to 59 s.", "r²SCAN relaxation (7 atoms, 256 k-points, 5 steps): 15 s on 4 vCPUs (Intel Xeon).", "r²SCAN relaxation (7 atoms, 9×9×9 k-mesh, 4 steps): 14 s on 16 vCPUs (Intel Xeon).", "r²SCAN single point with band energies (7 atoms, 7×7×7 k-mesh, bands at 149 k-points): 21 s on 4 vCPUs (Intel Xeon).", "Together these used 11 vCPU-minutes."]}}